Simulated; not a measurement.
{"formula": "HoRu2Si2", "space_group": "I4/mmm", "property": "plasma frequency and Fermi velocity", "method": {"name": "r²SCAN", "program": "Our DFT code and BoltzTraP2 26.3.1", "known_error": "In our tests on 28 metals, its plasma frequencies missed the measured ones by 13% in the median and were mostly too high, most of all in the magnets Fe and FeSn, at 1.7 and 2.6 times the measured."}, "notes": ["BoltzTraP2 interpolated the bands from 264 irreducible k-points. The sums over the Fermi surface are at 300 K, without spin–orbit coupling. The plasma frequency is Drude's, unscreened. All electrons are taken to have one mean free path λ, which isn't calculated. Correlations that make electrons heavier are left out.", "The remaining notes are on the crystal's structure and ground state.", "Ho is calculated as trivalent, with its 4f electrons held in the core, so their moment and levels are left out. Its PAW file is pslibrary's, regenerated with an added f projector that was set by agreement with VASP."], "values": {"plasma_frequency_eV": 4.79, "rms_fermi_velocity_1e5_m_per_s": 5.95, "resistivity_times_mean_free_path_1e-16_ohm_m2": 13.2, "lowest_plasma_frequency_eV": 4.31, "highest_plasma_frequency_eV": 5.63, "resistivity_times_mean_free_path_along_best_axis_1e-16_ohm_m2": 9.77, "resistivity_times_mean_free_path_along_worst_axis_1e-16_ohm_m2": 16.0}, "structure": {"cell": {"a": 4.156, "c": 9.481}, "sites": [["Ho", "2a", 0, 0, 0], ["Ru", "4d", 0, 0.5, 0.25], ["Si", "4e", 0, 0, 0.3679]], "relaxed_in": "r²SCAN", "starting_structure": "a measured one from the Crystallography Open Database"}, "ground_state": {"method": "r²SCAN", "program": "our DFT code", "energy_above_hull_meV_per_atom": 0, "magnetic_order_without_4f_moments": "none"}, "notes_on_the_results": {"notes": ["The plasma frequency is 4.31 eV in the ab plane and 5.63 along c, with a root mean square of 4.79. On their own k-mesh, these sums have 0.41 states per eV and atom at the Fermi level.", "The resistivity times λ is 16.0 × 10⁻¹⁶ Ω m² in the ab plane and 9.77 along c, with a harmonic mean of 13.2."]}, "run_times": {"this_property": ["Our DFT code, r²SCAN single point with band energies, 3 runs (5 atoms, 600 k-points): from 8 s (bands at 89 k-points) to 11 s (bands at 264 k-points) on 4 vCPUs (AMD EPYC), summing to 29 s.", "BoltzTraP2, band interpolation and Boltzmann transport, 2 runs (5 atoms, 5 bands): 6 s (89 irreducible k-points) and 7 s (264 irreducible k-points) on 4 vCPUs (AMD EPYC).", "Together these used 2.8 vCPU-minutes."]}}